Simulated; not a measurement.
{"material": "LaNi2Si", "structure_type": "space group R-3m", "space_group": "R-3m (166)", "method": "Plane-wave PAW DFT, on a perfect, fully ordered crystal. r²SCAN, PBEsol and RPBE each relaxed it at 0 K within its space group, and searched its primitive cell for a lower electronic or magnetic state. Each keeps its own lattice. The main method is r²SCAN, whose lattice and moments any further method takes, with no such search. Spin–orbit coupling is left out unless it's named. The linearised Boltzmann equation was solved with harmonic phonons and their couplings from density-functional perturbation theory. It leaves out thermal expansion, anharmonicity, defects, and scattering by other electrons or by spins. A mean resistivity is that of the mean conductivity. A mean free path is the Fermi surface's ρλ over the resistivity, unless it's weighted by the current.", "lab_check": "This method missed its lab check. At room temperature the main method differed from the measured phonon-limited resistivities of 10 compounds by a factor of 1.6 on average (7 too low). Studies of one compound can differ by 70%. It differed from 16 less certain values, most of which include defects' resistance, by a factor of 1.9 on average (15 too low).", "conventional_cell_by_method": {"r²SCAN": {"a_A": 3.9846, "c_A": 15.1535}, "PBEsol": {"a_A": 3.9712, "c_A": 14.8793}, "RPBE": {"a_A": 4.0572, "c_A": 15.2432}}, "primitive_cell_in_r²SCAN": {"vectors_A": [[1.9923, 1.1502, 5.0512], [-1.9923, 1.1502, 5.0512], [0.0, -2.3005, 5.0512]], "fractional_sites": [["La", 0.0, 0.0, 0.0], ["Ni", 0.1976, 0.1976, 0.1976], ["Ni", 0.8024, 0.8024, 0.8024], ["Si", 0.5, 0.5, 0.5]]}, "by_method": {"r²SCAN": {"resistivity_uohm_cm": {"295 K": {"along a": 12.2, "along c": 47.0, "mean": 16.2}, "373 K": {"along a": 15.9, "along c": 61.1, "mean": 21.1}, "673 K": {"along a": 30.3, "along c": 115.0, "mean": 40.2}}, "at_295_K": {"mean_free_path_nm": {"along a": 7.58, "along c": 5.54}, "current_weighted_mean_free_path_nm": {"along a": 8.42, "along c": 6.39}}, "on_the_0_K_Fermi_surface": {"electron_phonon_coupling": 0.359, "transport_coupling": {"along a": 0.343, "along c": 0.426}, "log_mean_phonon_meV": 14.3, "squared_plasma_energy_eV2": {"along a": 31.9, "along c": 10.2}}}, "PBEsol": {"resistivity_uohm_cm": {"295 K": {"along a": 14.1, "along c": 46.7, "mean": 18.4}, "373 K": {"along a": 18.1, "along c": 59.6, "mean": 23.6}, "673 K": {"along a": 33.3, "along c": 107.0, "mean": 43.3}}, "at_295_K": {"mean_free_path_nm": {"along a": 6.07, "along c": 4.73}, "current_weighted_mean_free_path_nm": {"along a": 6.88, "along c": 5.47}}, "on_the_0_K_Fermi_surface": {"electron_phonon_coupling": 0.428, "transport_coupling": {"along a": 0.422, "along c": 0.513}, "log_mean_phonon_meV": 14.0, "squared_plasma_energy_eV2": {"along a": 31.2, "along c": 11.5}}}, "RPBE": {"resistivity_uohm_cm": {"295 K": {"along a": 14.1, "along c": 51.8, "mean": 18.6}, "373 K": {"along a": 18.1, "along c": 66.4, "mean": 23.9}, "673 K": {"along a": 33.8, "along c": 122.0, "mean": 44.6}}, "at_295_K": {"mean_free_path_nm": {"along a": 6.46, "along c": 4.88}, "current_weighted_mean_free_path_nm": {"along a": 7.18, "along c": 5.6}}, "on_the_0_K_Fermi_surface": {"electron_phonon_coupling": 0.368, "transport_coupling": {"along a": 0.357, "along c": 0.456}, "log_mean_phonon_meV": 14.2, "squared_plasma_energy_eV2": {"along a": 29.0, "along c": 9.92}}}, "r²SCAN with spin–orbit coupling": {"resistivity_uohm_cm": {"295 K": {"along a": 12.3, "along c": 47.3, "mean": 16.3}, "373 K": {"along a": 16.0, "along c": 61.5, "mean": 21.3}, "673 K": {"along a": 30.6, "along c": 115.0, "mean": 40.5}}, "at_295_K": {"mean_free_path_nm": {"along a": 7.54, "along c": 5.52}, "current_weighted_mean_free_path_nm": {"along a": 8.37, "along c": 6.36}}, "on_the_0_K_Fermi_surface": {"electron_phonon_coupling": 0.361, "transport_coupling": {"along a": 0.345, "along c": 0.428}, "log_mean_phonon_meV": 14.4, "squared_plasma_energy_eV2": {"along a": 31.6, "along c": 10.1}}}}, "mean_resistivity_at_295_K": {"range_across_methods_as_percent_of_their_mean": 14.0, "over_copper's_in_the_same_functional": {"r²SCAN": 9.74, "PBEsol": 11.4, "RPBE": 9.95, "r²SCAN with spin–orbit coupling": 9.83}}, "convergence_in_r²SCAN_at_295_K": {"meshes": {"electrons": [16, 16, 16], "phonons": [4, 4, 4], "scattering": [16, 16, 16]}, "compared_with": "only a scattering mesh of half the divisions", "largest_change_of_the_resistivity_along_an_axis_percent": -0.4}, "run_times": ["r²SCAN relaxation of the crystal, with a search for lower electronic states, in the DFT code (4 atoms): 102 s on 32 vCPUs (Intel Xeon).", "PBEsol relaxation of the crystal, with a search for lower electronic states, in the DFT code (4 atoms): 47 s on 32 vCPUs (AMD EPYC).", "RPBE relaxation of the crystal, with a search for lower electronic states, in the DFT code (4 atoms): 75 s on 32 vCPUs (AMD EPYC).", "r²SCAN phonons and phonon-limited resistivity, in the DFT code, 2 runs (4 atoms): 1,628 to 2,982 s each on 32 vCPUs (Intel Xeon).", "PBEsol phonons and phonon-limited resistivity, in the DFT code, 2 runs (4 atoms): 842 to 1,308 s each on 32 vCPUs (Intel Xeon).", "RPBE phonons and phonon-limited resistivity, in the DFT code, 2 runs (4 atoms): 957 to 1,000 s each on 32 vCPUs (AMD EPYC, AMD EPYC 9755).", "r²SCAN with spin–orbit coupling phonons and phonon-limited resistivity, in the DFT code, 2 runs (4 atoms): 7,192 to 8,450 s each on 32 vCPUs (AMD EPYC 9755, Intel Xeon)."]}